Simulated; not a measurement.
{"formula": "Cu2CdSiS4", "space_group": "Pmn2_1", "property": "a U for most anions' p and metals' d shells, and the gap", "method": {"name": "ACBN0, starting from the crystal as relaxed in r²SCAN", "program": "Octopus 16.4; Quantum ESPRESSO 7.5", "run_in": "PBEsol+U by ACBN0", "as_run": ["Octopus calculated a U, less its J, for each shell below, from its own orbitals and occupations by ACBN0, self-consistently in PBEsol, without spin or spin–orbit coupling and with no atom moved."], "by_quantity": ["band gap: PBEsol with ACBN0's U's"], "in_general": "ACBN0 gives most anions' p shells and most metals' filled or filling d shells a U, from their Hartree–Fock energy, self-consistently in PBEsol without spin–orbit coupling. Its orbitals aren't orthogonalised, which can change gaps by 1 eV. A magnet starts from its ground state's order, and its orbitals' states aren't searched. On 67 crystals, four magnetic, our tests missed measured gaps by 0.5 eV on average, and by up to 2.4. Octopus calculates the U's and the bands, and Quantum ESPRESSO checks the gap with the same U's. Our own scripts read the gaps from them."}, "notes": ["Octopus calculated a U, less its J, for each shell below, from its own orbitals and occupations by ACBN0, self-consistently in PBEsol, without spin or spin–orbit coupling and with no atom moved.", "The band edges were sought on the k-mesh, and at the ground state's own edges and nearest valleys."], "values": {"band_gap_by_ACBN0_in_eV": 1.89, "mean_U_of_the_most_electronegative_anion's_p_shell_by_ACBN0_in_eV": 2.6}, "structure": {"cell": {"a": 7.611, "b": 6.44, "c": 6.239}, "sites": [["Cu", "4b", 0.2484, 0.1752, 0], ["Cd", "2a", 0, 0.3468, 0.4969], ["Si", "2a", 0, 0.6809, 0.9934], ["S", "2a", 0, 0.359, 0.9042], ["S", "2a", 0, 0.7086, 0.3361], ["S", "4b", 0.2238, 0.8405, 0.8653]], "relaxed_in": "r²SCAN", "starting_structure": "a calculated one from the Materials Project"}, "notes_on_the_results": {"notes": ["Hubbard U: Cd 4d 7.80, Cu 3d 5.20, S1 3p 2.74, S2 3p 2.63 and S3 3p 2.59 eV. No other shell gets one. A state counts towards a U by its share on that shell, so the U is smaller, often by half, where the shell's band mixes with another.", "Band gap: those U's give 1.89 eV (Quantum ESPRESSO, which checks it, gives 1.91 eV). It is direct. In plain PBEsol, on the same structure, the gap is 0.96 eV."]}, "run_times": {"this_calculation": ["Octopus, PBEsol ACBN0 self-consistent DFT+U ground state with a second run without U (16 atoms, 32 k-points, 38×38×46 real-space grid): 34 min on 16 vCPUs (AMD EPYC)."]}}